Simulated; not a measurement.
{"formula": "Ge3Sb4O12", "space_group": "I-43d", "property": "Seebeck coefficient against doping and temperature", "of": {"carriers": "electrons"}, "method": {"name": "Boltzmann equation at a constant relaxation time, on r²SCAN's bands with spin–orbit coupling", "program": "The DFT code and BoltzTraP2 26.3.1", "known_error": "In our only tests with gaps over 1 eV in r²SCAN, on three oxides and TiCoSb, whose gaps reach 2.2 eV, it fell short of all 14 measured coefficients, typically by a third."}, "notes": ["BoltzTraP2 interpolated the bands from 40 k-points that symmetry leaves distinct, and misses further points near the edges by about 3 meV.", "Each mass is that of one parabolic band with as many electrons and the same conductivity or Seebeck coefficient.", "While one sign of carrier conducts, the coefficient depends on how the relaxation time changes with energy, and not on its length. The second set of values has scattering in proportion to the density of states, which in doped crystals missed measurements by more, nearly always falling short, and sometimes had the wrong sign.", "The highest power factor is sought among the dopings of 10¹⁷ to 10²¹ per cm³ that give the coefficient the carriers' own sign, and leave the Fermi level within 0.5 eV of the gap.", "Doping only moves the Fermi level in the static crystal's bands, which is crude at 10²¹ per cm³. Phonon drag and polarons are left out, and whether the crystal can be so doped or so heated isn't calculated.", "The remaining notes are on the crystal's structure and ground state.", "The gap in r²SCAN is typically 20 to 30% too narrow, by our tests."], "structure": {"cell": {"a": 10.553}, "sites": [["Ge", "12a", 0.375, 0, 0.25], ["Sb", "16c", 0.0979, 0.0979, 0.0979], ["O", "48e", 0.0337, 0.1189, 0.6786]], "relaxed_in": "r²SCAN", "starting_structure": "a calculated one from the Materials Project"}, "values": {"net_doping_per_cm3": [1e+18, 1e+19, 1e+20, 1e+21], "seebeck_coefficient_microvolt_per_K": {"300 K": [-685, -487, -292, -108], "600 K": [-746, -548, -350, -151], "900 K": [-775, -576, -378, -178]}, "seebeck_coefficient_with_scattering_by_density_of_states_microvolt_per_K": {"300 K": [-624, -426, -240, -92], "600 K": [-717, -519, -322, -133], "900 K": [-759, -561, -363, -169]}, "conductivity_over_relaxation_time_1e18_per_ohm_m_s": {"300 K": [0.017, 0.17, 1.6, 15], "600 K": [0.013, 0.13, 1.3, 12], "900 K": [0.011, 0.11, 1.1, 9.8]}, "fermi_level_above_the_conduction_band_bottom_eV": {"300 K": [-0.14, -0.08, -0.02, 0.06], "600 K": [-0.34, -0.22, -0.1, 0.04], "900 K": [-0.56, -0.38, -0.2, 0.0]}, "conductivity_mass_in_electron_masses": {"300 K": [1.7, 1.7, 1.7, 1.9], "600 K": [2.1, 2.1, 2.1, 2.4], "900 K": [2.6, 2.6, 2.6, 2.9]}, "seebeck_mass_in_electron_masses": {"300 K": [4.4, 4.4, 4.4, 3.9], "600 K": [3.5, 3.5, 3.5, 3.1], "900 K": [2.9, 2.9, 2.9, 2.6]}, "highest_power_factor_over_relaxation_time_1e10_W_per_m_K2_s": {"300 K": 20, "600 K": 29, "900 K": 31}, "doping_at_that_power_factor_per_cm3": {"300 K": 5e+20, "600 K": 7e+20, "900 K": 9e+20}, "seebeck_coefficient_at_that_power_factor_microvolt_per_K": {"300 K": -166, "600 K": -188, "900 K": -192}, "gap_of_these_bands_eV": 3.98}, "ground_state": {"method": "r²SCAN", "program": "dft", "energy_above_hull_meV_per_atom": 8, "magnetic_order": "none"}, "notes_on_the_results": {"notes": ["The bands have a gap of 3.98 eV, against a gap of 4.01 eV without spin–orbit coupling.", "Within 0.3 eV of their bottom, the conduction bands have minima at a point near k = (0.75, 0, 0) (6 valleys), at a point near k = (0.9, 0.1, 0.08) (8 valleys, 0.15 eV higher) and at H (one valley, shared by 3 bands, 0.19 eV higher). Here k is in the reciprocal axes of the conventional cell. Valleys with a barrier of under 15 meV between them count as one."]}, "run_times": {"this_property": ["r²SCAN+SOC single point with band energies, 4 runs (38 atoms, 3×3×3 k-mesh): from 33 s (bands at 2 k-points) to 2.4 min (bands at 43 k-points) on 16 vCPUs (Intel Xeon), summing to 5.3 min.", "BoltzTraP2, band interpolation and Boltzmann transport (38 atoms, 32 bands, 40 irreducible k-points): 5 s on 4 vCPUs (AMD EPYC).", "BoltzTraP2, band interpolation and search for valleys (38 atoms, 32 bands, 40 irreducible k-points): 4 s on 4 vCPUs (AMD EPYC).", "Together these used 85 vCPU-minutes."]}}